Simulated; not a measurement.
{"formula": "NaTaN2", "space_group": "R-3m", "property": "band gap", "method": {"name": "HSE06, without phonons or spin–orbit coupling, but for the values that name the coupling", "program": "dft", "known_error": "In our tests on 150 semiconductors to which it gave 1 to 4 eV, HSE06 missed the measured gap by 0.3 eV on average, and was up to about 1 eV too narrow in ionic ones."}, "notes": ["The change that spin–orbit coupling makes to the gap is from HSE06 made self-consistent with it.", "In our tests on 16 gaps under 4 eV, HSE06 with the coupling was 0.2 eV narrower than measured on average, and it can be 1 eV narrower in an ionic crystal.", "Coordinates of k are in the reciprocal axes of the conventional cell."], "caution": "The crystal's structure or ground state is in some doubt; see the notes after the results.", "values": {"band_gap_eV": 2.25, "gap_type": "indirect", "valence_top_at": "Γ", "conduction_bottom_at": "zone-boundary point k = (0, 0.5, 1)", "least_direct_gap_eV": 2.92, "least_direct_gap_at": "Γ", "band_gap_with_spin_orbit_eV": 2.18, "least_direct_gap_with_spin_orbit_eV": 2.81}, "structure": {"cell": {"a": 3.121, "c": 16.905}, "sites": [["Na", "3a", 0, 0, 0], ["Ta", "3b", 0, 0, 0.5], ["N", "6c", 0, 0, 0.231]], "relaxed_in": "r²SCAN", "starting_structure": "a calculated one from the Materials Project"}, "ground_state": {"method": "r²SCAN", "program": "dft", "energy_above_hull_meV_per_atom": 0, "band_gap_eV": 1.63, "band_gap_with_spin_orbit_eV": 1.57, "magnetic_order": "none"}, "notes_on_the_results": {"notes": ["The remaining notes are on the crystal's structure and ground state.", "Learned potentials relaxed some other structures of this formula and put them higher, and DFT didn't calculate them, so one may still be lower."]}, "run_times": {"this_property": ["HSE06 single point with band energies, 2 runs (4 atoms): 5 s (81 k-points, bands at 1 k-point) and 9 s (256 k-points, bands at 3 k-points) on 16 vCPUs (AMD EPYC).", "HSE06+SOC single point with band energies (4 atoms, 81 k-points, bands at 1 k-point): 15 s on 16 vCPUs (AMD EPYC).", "Together these used 7.7 vCPU-minutes."]}}